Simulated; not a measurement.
{"formula": "C8H9BF5NS", "space_group": "P-1", "property": "relaxed structure and formation energy", "method": {"name": "r²SCAN+rVV10", "program": "dft", "known_error": "On molecular and organic crystals with hydrogen in our tests, none with a Hubbard U, it put 14 formation energies 0.1 eV per atom below their measured enthalpies, and made volumes 5% too small, on average. Its competing phases and elements may have used any of our builds. Put on one zero, their energies agreed within 0.13 meV per atom in nine of ten, but about one magnetic run in fifty ended in another state."}, "notes": ["The hull is built from a list of measured and predicted phases of these elements, in the same method. Most of those were relaxed by a learned potential and then loosely by DFT, which in a few left the potential's cell as it was.", "The formation energy leaves out zero-point energy, which matters with so much hydrogen, and in our tests those of compounds rich in N–H bonds lay 0.06 to 0.19 eV per atom below their measured enthalpies.", "The cohesive energy is relative to free atoms, and not to free molecules.", "An organic compound can lie far above the hull and still keep, since its bonds change only over high barriers.", "The groups are judged by their atoms' distances, and leave out bonds to metals.", "A label such as C1 counts that element's sites, in the structure's order.", "Our list of phases has no other structure of this formula, so none was compared.", "In a crystal of molecules, the gap in r²SCAN+rVV10 was typically 35 to 45% narrower than by G₀W₀ in our tests."], "structure": {"cell": {"a": 5.547, "b": 9.855, "c": 9.89, "alpha": 110.79, "beta": 100.8, "gamma": 94.05}, "sites": [["C", "2i", 0.0001, 0.1779, 0.255], ["C", "2i", 0.0187, 0.2748, 0.021], ["C", "2i", 0.1544, 0.6821, 0.8935], ["C", "2i", 0.1616, 0.7306, 0.7787], ["C", "2i", 0.1672, 0.1339, 0.1645], ["C", "2i", 0.178, 0.1808, 0.0488], ["C", "2i", 0.346, 0.5841, 0.332], ["C", "2i", 0.4495, 0.8321, 0.342], ["H", "2i", 0.1556, 0.2999, 0.6778], ["H", "2i", 0.1528, 0.6004, 0.3113], ["H", "2i", 0.1807, 0.4, 0.5329], ["H", "2i", 0.2609, 0.856, 0.3425], ["H", "2i", 0.3724, 0.5136, 0.3952], ["H", "2i", 0.4028, 0.5349, 0.2277], ["H", "2i", 0.4176, 0.0677, 0.6014], ["H", "2i", 0.4591, 0.7698, 0.5181], ["H", "2i", 0.5282, 0.2186, 0.7714], ["B", "2i", 0.2076, 0.293, 0.563], ["N", "2i", 0.494, 0.2718, 0.5825], ["S", "2i", -0.0034, 0.1251, 0.4072], ["F", "2i", 0.0317, 0.3238, 0.9132], ["F", "2i", 0.3125, 0.5952, 0.9237], ["F", "2i", 0.3309, 0.6859, 0.6988], ["F", "2i", 0.328, 0.0457, 0.1889], ["F", "2i", 0.3413, 0.1366, 0.9649]], "relaxed_in": "r²SCAN+rVV10", "before_relaxation": {"source": "a measured one from the Crystallography Open Database", "space_group": "P-1", "cell": {"a": 5.453, "b": 10.225, "c": 10.23, "alpha": 108.21, "beta": 98.61, "gamma": 96.8}, "sites": [["C", "2i", 0.0196, 0.1792, 0.2623], ["C", "2i", 0.0353, 0.2606, 0.0249], ["C", "2i", 0.1284, 0.6915, 0.888], ["C", "2i", 0.1352, 0.7321, 0.7712], ["C", "2i", 0.1787, 0.1317, 0.1708], ["C", "2i", 0.1887, 0.1707, 0.0533], ["C", "2i", 0.353, 0.5827, 0.3196], ["C", "2i", 0.461, 0.8289, 0.3445], ["H", "2i", 0.138, 0.298, 0.656], ["H", "2i", 0.1779, 0.5927, 0.2922], ["H", "2i", 0.193, 0.387, 0.521], ["H", "2i", 0.2834, 0.8392, 0.3351], ["H", "2i", 0.3582, 0.5164, 0.371], ["H", "2i", 0.424, 0.548, 0.2354], ["H", "2i", 0.433, 0.0816, 0.5968], ["H", "2i", 0.444, 0.747, 0.487], ["H", "2i", 0.4951, 0.1999, 0.7486], ["B", "2i", 0.2068, 0.2926, 0.5579], ["N", "2i", 0.4972, 0.279, 0.5891], ["S", "2i", 0.0092, 0.129, 0.4125], ["F", "2i", 0.0462, 0.3008, 0.9131], ["F", "2i", 0.2813, 0.606, 0.9168], ["F", "2i", 0.2988, 0.6832, 0.6895], ["F", "2i", 0.3337, 0.045, 0.1951], ["F", "2i", 0.3465, 0.1227, 0.9682]]}}, "values": {"formation_energy_eV_per_atom": -0.492, "energy_above_hull_meV_per_atom": 458, "cohesive_energy_eV_per_atom": 4.54, "band_gap_eV": 3.78, "gap_is_direct": true, "least_direct_gap_eV": 3.78, "density_g_per_cm3": 1.74, "volume_Å3_per_atom": 9.82, "magnetic_order": "none", "covalent_groups_of_non_metals_per_formula_unit": {"C8H9BF5NS": 1}, "dimensions_of_bonding": 0, "is_polar": false, "nearest_neighbours_Å": {"H–N": 1.02, "C–H": 1.09, "H–B": 1.2, "C–F": 1.33, "C–C": 1.38, "C–S": 1.76}, "neighbours": {"C1": "2 C at 1.39 Å (117° apart) and 1 S at 1.76 Å", "C2, C3, C4, C5 and C6": "1 F at 1.33 to 1.34 Å and 2 C at 1.38 to 1.39 Å", "C7 and C8": "3 H at 1.09 Å and 1 N at 1.48 to 1.49 Å", "H1 and H3": "1 B at 1.20 Å", "H2, H4, H5, H6, H7 and H9": "1 C at 1.09 Å", "H8": "1 N at 1.02 Å, facing 1 F at 2.41 Å (N–H···F 140°)", "B": "2 H at 1.20 Å (115° apart), 1 N at 1.60 Å and 1 S at 1.93 Å (N–B–S 112°)", "N": "1 H at 1.02 Å, 2 C at 1.48 and 1.49 Å and 1 B at 1.60 Å", "S": "1 C at 1.76 Å and 1 B at 1.93 Å (C–S–B 99°)", "F1, F2, F3, F4 and F5": "1 C at 1.33 to 1.34 Å"}, "lowest_mixture_of_other_formulas": [{"formula": "NH4BF4", "space_group": "Pnma", "share_of_atoms": 0.4, "formation_energy_eV_per_atom": -1.911, "structure_is_from": "the Materials Project"}, {"formula": "C", "share_of_atoms": 0.28}, {"formula": "CH4", "space_group": "I-43m", "share_of_atoms": 0.2, "formation_energy_eV_per_atom": -0.258, "structure_is_from": "the Materials Project"}, {"formula": "HF", "space_group": "Cmc2_1", "share_of_atoms": 0.08, "formation_energy_eV_per_atom": -1.678, "structure_is_from": "our own calculations"}, {"formula": "S", "share_of_atoms": 0.04}], "energy_above_that_mixture_meV_per_atom": 458}, "measured": ["Measured at 100 K: a = 5.453 Å, b = 10.225 Å, c = 10.230 Å, α = 108.21°, β = 98.61° and γ = 96.80° (Inorganic Chemistry, 2012; COD 4329862). The relaxed volume is 6.9% smaller. In the measured cell, the relaxed fractional coordinates put every atom but H within 0.26 Å of its measured place, and every H within 0.33 Å. A measured place of H is often rough, above all where it was found with X-rays, which hardly see H and put it too near the atom that it is bonded to."], "notes_on_the_results": {"notes": ["DFT reaches this structure both by itself and after a learned potential has taken the relaxation's first steps. No distortion of lower symmetry was looked for, except any that an order of spins or orbitals brings, so the crystal may be unstable against one.", "Its volume ends 7% smaller than in the measured structure from which it began. The calculation leaves out thermal and zero-point expansion.", "The strongest bonds, judged by their lengths, form separate C₈H₉BNSF₅ groups, and the shortest contact between those is H–H at 2.03 Å. Between atoms other than H it is F–F at 2.87 Å.", "The formation energy is relative to graphite, H₂ molecules, α-rhombohedral B, N₂ molecules, orthorhombic S₈ and F₂ molecules.", "No moments survive from a start with parallel spins.", "The band gap is direct, at the zone-boundary point k = (0, 0, 0.5). Here k is in the reciprocal axes of the conventional cell."]}, "run_times": {"relaxation_and_ground_state": ["The learned potential PET-MAD, first guess at the structure, which DFT may not use (50 atoms): 66 s on 4 vCPUs (AMD EPYC).", "r²SCAN+rVV10 single point, 2 runs (50 atoms, 20 k-points, spin-polarised): 12 to 13 s each on 16 vCPUs (AMD EPYC).", "r²SCAN+rVV10 relaxation, 5 runs (50 atoms): from 10 s (24 k-points, 2 steps) to 31 s (20 k-points, 15 steps) on 16 vCPUs, summing to 1.9 min.", "r²SCAN+rVV10 single point with band energies, 2 runs (50 atoms, 24 k-points): 10 s (bands at 7 k-points) and 22 s (bands at 68 k-points) on 16 vCPUs (AMD EPYC).", "Together these used 49 vCPU-minutes."]}}